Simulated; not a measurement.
{"property": "hyperfine couplings of a paramagnetic defect, as ESR and ENDOR would see them", "host": "cubic BN", "formula": "BN", "defect": "C on a site of B next to S on a site of N", "symbol": "C_B–S_N", "charge": 1, "spin_S": "1/2", "method": "Every coupling is calculated by DFT, and not measured, in the plane-wave PAW program VASP 6.6.1 (a patched build), with the tensors as in Szász, Hornos, Marsman and Gali (Phys. Rev. B 88, 075202). Each is under its method's name: the screened hybrid HSE06; DD-PBE0, an unscreened hybrid with a share of 1/ε∞ = 0.224 of exact exchange (with ε∞ from r²SCAN in our DFT code); the meta-GGA r²SCAN; or the GGA PBEsol. With less exact exchange a trapped carrier tends to spread further. The cell has 216 sites, on r²SCAN's lattice from our DFT code, with the Γ point alone, a cutoff of 400 eV and the PAW files B, C, N and S_GW. The starting structure and the spin came from an earlier search over sites, shapes and spins, in r²SCAN and HSE06 in our DFT code. HSE06 relaxed it at that spin, aiming at forces under 0.05 eV/Å. Each method was then made self-consistent at that one structure and spin, from HSE06's orbitals. The contact term includes VASP's perturbative term for the core's polarisation at B, C and N, which VASP finds with a GGA's potential in every method. It leaves out the frozen core's polarisation at S. The calculation is scalar-relativistic, with no spin–orbit coupling, and so has no g shift and no orbital term. It has no vibrations either. Nuclear spins, moments and abundances are from EasySpin's table, after Stone (IAEA INDC(NDS)-0658 and 0650).", "lab_check": "For nuclei other than transition-metal guests' own, the method passed its check against 73 measured couplings of 45 centres: HSE06's median error in a coupling's size was 7%, with 65 within 30%. DD-PBE0's was 7%, r²SCAN's 10% and PBEsol's 19%. HSE06's median error in 16 measured quadrupole couplings' sizes was 8%, and 58 of 71 centres had the point group of their source's model. Signs weren't checked, and many of the measured values were read from abstracts or from others' tables. Another 8 measured centres have no finished calculation.", "known_error": "In tests in HSE06 on a few centres, the largest coupling of the atom with the most spin changed by up to 7% in a cell twice as large (5 centres, in SiC, AlN, Si₃N₄ and HfO₂), by up to 3% with a higher cutoff and finer grids (9 centres), and by under 1% when relaxed further (10). In the first two of those tests, weaker couplings changed by up to 11% and 6%. All of those were at the Γ point. For five more centres in smaller cells of InGaZnO₄, In₂O₃ and ZnO, three of them at a mean-value point, the higher cutoff and finer grids changed none by over 4%. In narrower gaps the spin reaches further, and the errors are larger: for Se⁺ in Si, in PBEsol, 512 sites on a mesh changed the nearest Si's coupling by about 20%, and a weaker one by over a factor of two. Each PAW file was tested on a few small radicals or free ions, against all-electron X2C in PySCF in the same functional, with the coupling's operator by our own code. Each isotope below has VASP's error in a for the worst test with s-like spin, and for the worst with pure p or d spin, whose a comes from polarisation alone, where there was such a test. Those errors are percentages of the all-electron HSE06 value, and a positive one lies on the side away from zero. With p or d spin, much of r²SCAN's and PBEsol's difference from HSE06 in a is this error in the core's treatment, so b and the atoms' spins compare the functionals more fairly. The field gradients weren't tested in that way. Quadrupole couplings of B, Zn, Ga, Ge and In may be somewhat off. Searching 61 defects again, with three times the random moves, found a lower state at 7 of their 183 stable charges (4%).", "definitions": "Couplings are for H = S·A·I, with the state's whole spin S, and include the sign of the isotope's magnetic moment. The isotropic part a is the contact term. The axial part b is half of the dipolar principal value of largest size, so an axial tensor has a + 2b along its axis and a − b across it. At g = 2, 28.0 MHz splits a line by 1 mT. Vzz is the electric field gradient's principal value of largest size, and η is |Vxx − Vyy|/|Vzz|. In the methods other than HSE06, b and Vzz are from the principal values whose axes lie nearest to HSE06's. An atom's spin is the net spin, in electrons, of all the space that is nearer to it than to any other atom, so a vacancy's is shared among its neighbours. The parts by angular momentum are those within its PAW sphere, which misses much of a diffuse orbital and can take in some of a neighbour's. Places are in Å from the defect's middle. They and the axes are in the Cartesian frame of the primitive cell below. A small v is a vacancy.", "structure_in_HSE06": {"in_words": "One C lies 0.42 Å from a 4-fold site of B, with 3 N at 1.46 Å and 1 S at 1.99 Å. One S lies on a 4-fold site of N, with 3 B at 1.77 Å and 1 C at 1.99 Å. Those two atoms are 1.99 Å apart.", "atoms_as_element_x_y_z_spin": ["C 0.58 -0.58 0.58 0.49", "S -0.58 0.58 -0.58 0.19", "N 1.26 0.51 1.26 0.00", "N 1.26 -1.26 -0.51 0.00", "N -0.51 -1.26 1.26 0.00", "B -1.60 -0.44 -1.60 0.01", "B -1.60 1.60 0.44 0.01", "B 0.44 1.60 -1.60 0.01"]}, "spin_on_all_atoms_by_element": {"HSE06": {"B": 0.19, "C": 0.49, "N": 0.12, "S": 0.19}, "DD-PBE0": {"B": 0.2, "C": 0.49, "N": 0.13, "S": 0.19}, "r²SCAN": {"B": 0.2, "C": 0.49, "N": 0.12, "S": 0.19}, "PBEsol": {"B": 0.26, "C": 0.41, "N": 0.16, "S": 0.17}}, "isotopes": {"¹³C": {"I": "1/2", "γ/2π_MHz/T": 10.708, "natural_abundance_percent": 1.07, "tests_on_radicals": {"with s-like spin": {"all_electron_a_in_HSE06_MHz": 288, "VASP's_error_percent": {"HSE06": 1, "r²SCAN": 9, "PBEsol": 5}}, "with pure p spin": {"all_electron_a_in_HSE06_MHz": 83.2, "VASP's_error_percent": {"HSE06": 5, "r²SCAN": 40, "PBEsol": 19}}, "VASP's_error_in_b_in_HSE06_percent": 3}}, "³³S": {"I": "3/2", "γ/2π_MHz/T": 3.272, "Q_barn": -0.0678, "natural_abundance_percent": 0.76, "tests_on_radicals": {"with s-like spin": {"all_electron_a_in_HSE06_MHz": 230, "VASP's_error_percent": {"HSE06": 1, "r²SCAN": -3, "PBEsol": 3}}, "with pure p spin": {"all_electron_a_in_HSE06_MHz": 34.3, "VASP's_error_percent": {"HSE06": -1, "r²SCAN": -18, "PBEsol": 18}}, "VASP's_error_in_b_in_HSE06_percent": 0}}, "¹¹B": {"I": "3/2", "γ/2π_MHz/T": 13.663, "Q_barn": 0.04059, "natural_abundance_percent": 80.1, "tests_on_radicals": {"with s-like spin": {"all_electron_a_in_HSE06_MHz": 375, "VASP's_error_percent": {"HSE06": 1, "r²SCAN": 2, "PBEsol": 4}}, "with pure p spin": {"all_electron_a_in_HSE06_MHz": -22.0, "VASP's_error_percent": {"HSE06": 99, "r²SCAN": -81, "PBEsol": 5}}, "VASP's_error_in_b_in_HSE06_percent": 2}}, "¹⁴N": {"I": "1", "γ/2π_MHz/T": 3.078, "Q_barn": 0.02044, "natural_abundance_percent": 99.632, "tests_on_radicals": {"with s-like spin": {"all_electron_a_in_HSE06_MHz": 127, "VASP's_error_percent": {"HSE06": 2, "r²SCAN": 13, "PBEsol": 5}}, "with pure p spin": {"all_electron_a_in_HSE06_MHz": 26.2, "VASP's_error_percent": {"HSE06": 6, "r²SCAN": 67, "PBEsol": 22}}, "VASP's_error_in_b_in_HSE06_percent": 3}}}, "about_the_shells": "No symmetry was imposed on the runs. The approximate point group has those of the crystal's operations that keep the nearby atoms within 0.07 Å (0.2 Å in a flexible network, if its bonds match), and the main spins and their couplings within 15%, in HSE06 or on a mesh if one was run. Spins and tensors are averaged over it, since the supercell and its k-point often have less symmetry than the defect. Where they split like nuclei by more than that, the group found is too low. A shell is the nuclei of one element that lie about as far from the defect's middle and whose principal values match within about 5% of the largest, by symmetry or by chance. Its values are their mean, and its place, neighbours and axis are those of one of them. Only the defect's own atoms, those with the most spin and the most strongly coupled are given, and none that lies nearly as close to the defect's image in the next cell. The values are for one frozen structure, whose spin can be gathered on fewer atoms than ESR finds. A real centre that hops or tunnels between like distortions shows their average, and one on another of the host's sites may differ.", "approximate_point_group": "C3v", "shells": [{"nucleus": "¹³C", "count": 1, "role": "the defect's own and the one with the most spin in HSE06", "place_Å": "0.58 -0.58 0.58", "neighbours": "3 N at 1.46 Å and 1 S at 1.99 Å", "spin_on_each_atom": {"HSE06": 0.489, "DD-PBE0": 0.486, "r²SCAN": 0.491, "PBEsol": 0.409}, "spin_in_its_sphere_in_HSE06": {"s": 0.027, "p": 0.338}, "isotropic_a_MHz": {"HSE06": 115, "DD-PBE0": 111, "r²SCAN": 146, "PBEsol": 63.8}, "core's_part_of_a_in_HSE06_MHz": -82.2, "axial_b_MHz": {"HSE06": 65.8, "DD-PBE0": 65.4, "r²SCAN": 68.7, "PBEsol": 55.0}, "principal_values_in_HSE06_MHz": [247, 49.2, 49.2], "axis_of_b_in_HSE06": "0.58 -0.58 0.58"}, {"nucleus": "³³S", "count": 1, "role": "the defect's own", "place_Å": "-0.58 0.58 -0.58", "from_the_nearest_atom_with_the_most_spin_Å": 1.99, "neighbours": "3 B at 1.77 Å and 1 C at 1.99 Å", "spin_on_each_atom": {"HSE06": 0.192, "DD-PBE0": 0.191, "r²SCAN": 0.187, "PBEsol": 0.167}, "spin_in_its_sphere_in_HSE06": {"s": 0.03, "p": 0.102, "d": 0.023}, "isotropic_a_MHz": {"HSE06": 158, "DD-PBE0": 156, "r²SCAN": 154, "PBEsol": 147}, "axial_b_MHz": {"HSE06": 16.5, "DD-PBE0": 16.4, "r²SCAN": 15.3, "PBEsol": 14.6}, "principal_values_in_HSE06_MHz": [190, 141, 141], "axis_of_b_in_HSE06": "0.58 -0.58 0.58", "quadrupole_coupling_eQVzz/h_MHz": {"HSE06": 6.6, "DD-PBE0": 6.54, "r²SCAN": 6.48, "PBEsol": 3.42}, "η_in_HSE06": 0.0}, {"nucleus": "¹¹B", "count": 3, "place_Å": "2.18 -2.18 0.36", "from_the_nearest_atom_with_the_most_spin_Å": 2.28, "neighbours": "4 N at 1.54 to 1.56 Å", "spin_on_each_atom": {"HSE06": 0.015, "DD-PBE0": 0.015, "r²SCAN": 0.014, "PBEsol": 0.016}, "spin_in_its_sphere_in_HSE06": {"s": 0.002, "p": 0.001}, "isotropic_a_MHz": {"HSE06": 9.47, "DD-PBE0": 9.43, "r²SCAN": 10.4, "PBEsol": 8.63}, "core's_part_of_a_in_HSE06_MHz": 0.14, "axial_b_MHz": {"HSE06": 1.02, "DD-PBE0": 1.01, "r²SCAN": 0.92, "PBEsol": 0.98}, "principal_values_in_HSE06_MHz": [11.5, 9.12, 7.79], "axis_of_b_in_HSE06": "0.70 -0.70 -0.12", "quadrupole_coupling_eQVzz/h_MHz": {"HSE06": 0.38, "DD-PBE0": 0.38, "r²SCAN": 0.39, "PBEsol": 0.39}, "η_in_HSE06": 0.6}, {"nucleus": "¹¹B", "count": 3, "place_Å": "-1.60 -0.44 -1.60", "from_the_nearest_atom_with_the_most_spin_Å": 3.08, "neighbours": "3 N at 1.53 to 1.54 Å and 1 S at 1.77 Å", "spin_on_each_atom": {"HSE06": 0.006, "DD-PBE0": 0.007, "r²SCAN": 0.004, "PBEsol": 0.01}, "spin_in_its_sphere_in_HSE06": {"s": -0.001, "p": -0.005}, "isotropic_a_MHz": {"HSE06": -6.75, "DD-PBE0": -6.57, "r²SCAN": -7.95, "PBEsol": -3.81}, "core's_part_of_a_in_HSE06_MHz": 0.67, "axial_b_MHz": {"HSE06": -0.47, "DD-PBE0": -0.47, "r²SCAN": -0.41, "PBEsol": -0.56}, "principal_values_in_HSE06_MHz": [-7.68, -6.74, -5.82], "quadrupole_coupling_eQVzz/h_MHz": {"HSE06": 0.65, "DD-PBE0": 0.65, "r²SCAN": 0.64, "PBEsol": 0.64}, "η_in_HSE06": 0.23}, {"nucleus": "¹⁴N", "count": 3, "place_Å": "1.26 -1.26 -0.51", "from_the_nearest_atom_with_the_most_spin_Å": 1.46, "neighbours": "1 C at 1.46 Å and 3 B at 1.56 to 1.61 Å", "spin_on_each_atom": {"HSE06": 0.004, "DD-PBE0": 0.004, "r²SCAN": 0.003, "PBEsol": 0.011}, "spin_in_its_sphere_in_HSE06": {"s": 0.001, "p": -0.012}, "isotropic_a_MHz": {"HSE06": 5.49, "DD-PBE0": 5.7, "r²SCAN": 6.95, "PBEsol": 8.75}, "core's_part_of_a_in_HSE06_MHz": 1.04, "axial_b_MHz": {"HSE06": 0.65, "DD-PBE0": 0.64, "r²SCAN": 0.67, "PBEsol": 0.49}, "principal_values_in_HSE06_MHz": [6.8, 5.19, 4.47], "axis_of_b_in_HSE06": "0.48 -0.48 0.74", "quadrupole_coupling_eQVzz/h_MHz": {"HSE06": 2.61, "DD-PBE0": 2.61, "r²SCAN": 2.66, "PBEsol": 2.51}, "η_in_HSE06": 0.03}, {"nucleus": "¹⁴N", "count": 3, "place_Å": "3.05 -3.05 -0.57", "from_the_nearest_atom_with_the_most_spin_Å": 3.68, "neighbours": "4 B at 1.54 to 1.56 Å", "spin_on_each_atom": {"HSE06": 0.005, "DD-PBE0": 0.005, "r²SCAN": 0.005, "PBEsol": 0.005}, "spin_in_its_sphere_in_HSE06": {"s": 0.002, "p": 0.003}, "isotropic_a_MHz": {"HSE06": 5.21, "DD-PBE0": 5.27, "r²SCAN": 5.61, "PBEsol": 7.3}, "core's_part_of_a_in_HSE06_MHz": -0.09, "axial_b_MHz": {"HSE06": 0.26, "DD-PBE0": 0.26, "r²SCAN": 0.26, "PBEsol": 0.22}, "principal_values_in_HSE06_MHz": [5.73, 4.97, 4.94], "axis_of_b_in_HSE06": "0.65 -0.65 -0.39", "quadrupole_coupling_eQVzz/h_MHz": {"HSE06": -0.14, "DD-PBE0": -0.14, "r²SCAN": -0.14, "PBEsol": -0.13}, "η_in_HSE06": 0.76}, {"nucleus": "¹¹B", "count": 6, "place_Å": "2.15 1.47 0.32", "from_the_nearest_atom_with_the_most_spin_Å": 2.6, "neighbours": "4 N at 1.55 to 1.61 Å", "spin_on_each_atom": {"HSE06": 0.009, "DD-PBE0": 0.009, "r²SCAN": 0.01, "PBEsol": 0.011}, "spin_in_its_sphere_in_HSE06": {"s": 0.001, "p": 0.005}, "isotropic_a_MHz": {"HSE06": 3.15, "DD-PBE0": 3.13, "r²SCAN": 4.52, "PBEsol": 2.5}, "core's_part_of_a_in_HSE06_MHz": -0.88, "axial_b_MHz": {"HSE06": 1.05, "DD-PBE0": 1.05, "r²SCAN": 1.11, "PBEsol": 0.98}, "principal_values_in_HSE06_MHz": [5.25, 2.36, 1.82], "axis_of_b_in_HSE06": "0.80 0.49 -0.34", "quadrupole_coupling_eQVzz/h_MHz": {"HSE06": 0.61, "DD-PBE0": 0.61, "r²SCAN": 0.62, "PBEsol": 0.6}, "η_in_HSE06": 0.5}, {"nucleus": "¹⁴N", "count": 3, "place_Å": "-2.42 0.57 -2.42", "from_the_nearest_atom_with_the_most_spin_Å": 4.39, "neighbours": "4 B at 1.53 to 1.58 Å", "spin_on_each_atom": {"HSE06": 0.01, "DD-PBE0": 0.01, "r²SCAN": 0.01, "PBEsol": 0.009}, "spin_in_its_sphere_in_HSE06": {"s": 0.001, "p": 0.004}, "isotropic_a_MHz": {"HSE06": 4.23, "DD-PBE0": 4.2, "r²SCAN": 4.15, "PBEsol": 2.93}, "core's_part_of_a_in_HSE06_MHz": -0.25, "axial_b_MHz": {"HSE06": 0.45, "DD-PBE0": 0.45, "r²SCAN": 0.42, "PBEsol": 0.39}, "principal_values_in_HSE06_MHz": [5.12, 3.79, 3.78], "axis_of_b_in_HSE06": "0.69 -0.21 0.69", "quadrupole_coupling_eQVzz/h_MHz": {"HSE06": 0.42, "DD-PBE0": 0.42, "r²SCAN": 0.43, "PBEsol": 0.39}, "η_in_HSE06": 0.9}], "agreement_between_methods": {"about": "Each is against HSE06. The overlap is 1 − Σ|s − s′|/Σ(|s| + |s′|) over all atoms, and is 1 where their spins are the same. The counts and the mean are over the shells above that have a principal value of 5 MHz or more in HSE06, and the mean is of the changes' sizes, in the principal value whose axis lies nearest to that of HSE06's largest. DD-PBE0 has nearly HSE06's share of exact exchange in this host, so their agreement is little test.", "DD-PBE0": {"overlap_of_the_atoms'_spins": 0.99, "shells_with_the_same_sign_of_a": "8 of 8", "same_strongest_shell": true, "mean_change_in_the_largest_principal_value_percent": 1}, "r²SCAN": {"overlap_of_the_atoms'_spins": 0.98, "shells_with_the_same_sign_of_a": "8 of 8", "same_strongest_shell": true, "mean_change_in_the_largest_principal_value_percent": 12}, "PBEsol": {"overlap_of_the_atoms'_spins": 0.89, "shells_with_the_same_sign_of_a": "8 of 8", "same_strongest_shell": false, "mean_change_in_the_largest_principal_value_percent": 25}}, "host_crystal": {"space_group": "F-43m", "primitive_cell_Å": ["1.8049 -1.8049 0.0000", "-1.8049 0.0000 -1.8049", "1.8049 1.8049 0.0000"], "supercell_matrix": [[-3, 0, 3], [-3, 0, -3], [-3, -6, -3]], "nearest_image_Å": 10.8}, "run_times": ["a rough start in PBEsol or PBEsol+U, an HSE06 relaxation, and the couplings in HSE06 and then in the three other methods, in VASP (216 atoms): 1,513 s on 16 vCPUs (Intel Xeon)."]}